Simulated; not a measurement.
{"formula": "VRuAs", "space_group": "F-43m", "property": "point defect", "of": {"defect": "interstitial H"}, "method": {"name": "HSE06 supercell at one k-point, with the atoms held where r²SCAN left them after a search in PBEsol, and corrected for its size", "program": "VASP 6.6.1, with our DFT code for the band gap and the permittivities, and pydefect 0.10.1 for the correction", "known_error": "Hydrogen's levels were 0.09 eV from measured ones on average in eight semiconductors."}, "notes": ["Only its likeliest places were calculated, so a lower one may have been missed. Only the nearest neighbours are listed, so longer bonds may be left out."], "caution": "Some of these results are doubtful; see the notes after them.", "structure": {"cell": {"a": 5.75}, "sites": [["V", "4a", 0, 0, 0], ["Ru", "4c", 0.25, 0.25, 0.25], ["As", "4b", 0.5, 0.5, 0.5]], "relaxed_in": "r²SCAN", "starting_structure": "a calculated one from the Open Quantum Materials Database"}, "values": {"host_band_gap_eV": 1.16}, "ground_state": {"method": "r²SCAN", "program": "our DFT code", "energy_above_hull_meV_per_atom": 0, "magnetic_order": "none"}, "notes_on_the_results": {"notes": ["Charges from +1 to −1 were calculated, in a supercell of 48 atoms whose images lie 10.0 Å apart. There, at one mean-value k-point, away from Γ, VASP relaxed 13 defect structures with PBEsol, and then, with r²SCAN, the best at each charge that the defect held. A relaxation stops, often at its first step in the second functional, once it is predicted to gain under 4 meV more in the first or 8 meV in the second, and that gain is counted. One that runs out of steps may have up to 50 meV left. The size correction (after Kumagai and Oba) uses a static permittivity of 45.", "VASP then ran HSE06 on two of the defect's structures and on the perfect cell, with the atoms held. Those are the states that were stable in r²SCAN or might become so, and the hybrid hasn't tested any other charge. The valence-band top is the perfect cell's highest level, moved by r²SCAN's step from its k-point to the true top, and the gap of 1.2 eV is HSE06's by our DFT code.", "In a hybrid, at least one of this crystal's defects came out stable throughout the gap with its spin spread over many atoms. So the host's own atoms probably take moments in any cell that has spin, which then lies far too low beside those that were run without it. No charge or level here is settled.", "As the Fermi level rises through the gap, the defect's charge seems to go from +1 to −1. (+1/−1) isn't settled, and came out 1.14 eV above the valence-band top and 0.02 eV below the conduction-band bottom. It takes more than one electron at once, but there the charge 0 lies 0.01 eV higher by a hydrogen-like estimate, so near that a negative U isn't shown.", "Counting from the valence-band top, the study from r²SCAN's energies, in the same gap, has (+1/−1) at 1.14 eV.", "At a charge of +1, it has 1 Ru at 1.63 Å. At a charge of −1, it has 1 V at 1.61 Å.", "The remaining notes are on the crystal's structure and ground state.", "Learned potentials relaxed some other structures of this formula and put them higher, and DFT didn't calculate them, so one may still be lower.", "In r²SCAN, a gap as narrow as this crystal's is often half the real one, or less."]}, "run_times": {"this_property": ["Our DFT code, r²SCAN single point (3 atoms, 6×6×6 k-mesh): 5 s on 4 vCPUs (AMD EPYC).", "Our DFT code, HSE06 single point with band energies (3 atoms, 7×7×7 k-mesh, bands at 7 k-points): 45 s on 16 vCPUs (AMD EPYC).", "Our DFT code, r²SCAN single point with band energies (3 atoms, 7×7×7 k-mesh, bands at 4 k-points): 5 s on 4 vCPUs (AMD EPYC).", "Our DFT code, r²SCAN DFPT Γ-point phonons, permittivity and Born charges with their ground state (3 atoms, 8×8×8 k-mesh, further k-points of its own for the field's response): 19 s on 4 vCPUs (AMD EPYC).", "pydefect, finite-size charge corrections, 14 runs: 2 to 3 s each on 4 vCPUs (AMD EPYC), summing to 32 s.", "Its runs, timed or not, include those on the perfect crystal, and the semilocal search for the defect's structures."]}}